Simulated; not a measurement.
{"formula": "NaAgHgBr4", "space_group": "Imma", "property": "band gap", "method": {"name": "HSE06, without phonons or spin–orbit coupling, but for the values that name the coupling", "program": "dft", "known_error": "In our tests on 80 compounds of Cu or Ag, HSE06 missed the measured gap by 0.35 eV on average, and was usually too narrow."}, "notes": ["The change that spin–orbit coupling makes to the gap is from HSE06 made self-consistent with it."], "structure": {"cell": {"a": 8.292, "b": 8.41, "c": 11.608}, "sites": [["Na", "4a", 0, 0, 0], ["Ag", "4c", 0.25, 0.25, 0.25], ["Hg", "4e", 0, 0.25, 0.6276], ["Br", "8h", 0, 0.0157, 0.2505], ["Br", "8i", 0.2403, 0.25, 0.0068]], "relaxed_in": "r²SCAN+rVV10", "starting_structure": "a calculated one from the Alexandria database"}, "values": {"band_gap_eV": 1.96, "gap_type": "direct", "valence_top_at": "Γ", "conduction_bottom_at": "Γ", "least_direct_gap_eV": 1.96, "band_gap_with_spin_orbit_eV": 1.92, "least_direct_gap_with_spin_orbit_eV": 1.92}, "ground_state": {"method": "r²SCAN+rVV10", "program": "dft", "energy_above_hull_meV_per_atom": 31, "band_gap_eV": 1.14, "band_gap_with_spin_orbit_eV": 1.13, "magnetic_order": "none"}, "run_times": {"this_property": ["HSE06 single point with band energies (14 atoms, 48 k-points, bands at 4 k-points): 44 s on 16 vCPUs (Intel Xeon).", "HSE06 single point (14 atoms, 2×2×2 k-mesh): 9 s on 16 vCPUs (Intel Xeon).", "HSE06+SOC single point (14 atoms, 2×2×2 k-mesh): 39 s on 16 vCPUs (Intel Xeon).", "Together these used 25 vCPU-minutes."]}}